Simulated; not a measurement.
{"formula": "Ba2NiZnN", "space_group": "P4/mmm", "property": "Bader charges", "method": {"name": "r²SCAN, with Bader's analysis of the density", "program": "our DFT code", "known_error": "In our tests on over 100 crystals, our DFT code's and VASP's mean charges of an element differed by 0.01 e in the median, and by about 0.3 e at most, in perchlorates, where our DFT code's match a calculation with all the electrons."}, "notes": ["A Bader charge is not an oxidation state: in a salt it's usually smaller, and in an alloy it also counts how the atoms share the space.", "Our own script averages the atoms' charges, and gives any maximum of the density on a bond between two like atoms of a non-metal or metalloid to those atoms.", "Electrons between the atoms, as in an electride, count as an atom's unless the density has a maximum there."], "caution": "The crystal's structure or ground state is in some doubt; see the notes after the results.", "structure": {"cell": {"a": 5.811, "c": 7.133}, "sites": [["Ba", "2e", 0, 0.5, 0.5], ["Ba", "2f", 0, 0.5, 0], ["Ni", "2g", 0, 0, 0.2497], ["Zn", "2h", 0.5, 0.5, 0.2269], ["N", "1a", 0, 0, 0], ["N", "1b", 0, 0, 0.5]], "relaxed_in": "r²SCAN", "starting_structure": "a calculated one from the Alexandria database"}, "values": {"mean_charges_e": {"Ba": 1.13, "Ni": 0.05, "Zn": -0.89, "N": -1.41}, "mean_basin_volumes_Å3": {"Ba": 27.4, "Ni": 19.7, "Zn": 31.3, "N": 14.6}}, "ground_state": {"method": "r²SCAN", "program": "our DFT code", "energy_above_hull_meV_per_atom": 112, "magnetic_order": "antiferromagnetic"}, "notes_on_the_results": {"notes": ["The remaining notes are on the crystal's structure and ground state.", "The crystal's relaxation began in space group P4/mmm with 5 atoms in the primitive cell, and didn't keep that symmetry.", "Only some starts reach its moments, and DFT often gives such a metal moments that the real one lacks, so this one's may not be real."]}, "run_times": {"this_property": ["Our DFT code, r²SCAN single point with Bader charges (20 atoms, 6×6×6 k-mesh, spin-polarised): 68 s on 16 vCPUs (Intel Xeon)."]}}